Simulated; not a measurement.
{"formula": "TlInCr2O8", "space_group": "P-3m1", "property": "effective masses", "method": {"name": "r²SCAN without spin–orbit coupling or phonons, as the bare bands' conductivity masses, averaged over each edge's carriers at 300 K", "program": "The DFT code and BoltzTraP2 26.3.1"}, "notes": ["A carrier's mass is the harmonic mean over directions.", "The distance to the next band is the least at one k-point, among the states within 0.1 eV of the edge.", "The remaining notes are on the crystal's structure and ground state.", "In a chromate or an alkali metal's vanadate, the gap in r²SCAN can be too wide, as four were by 15 to 23% in our tests."], "caution": "Some of these results are doubtful; see the notes after them.", "structure": {"cell": {"a": 5.599, "c": 7.5}, "sites": [["Tl", "1a", 0, 0, 0], ["In", "1b", 0, 0, 0.5], ["Cr", "2d", "1/3", "2/3", 0.2539], ["O", "2d", "1/3", "2/3", 0.0412], ["O", "6i", 0.1717, 0.8283, 0.3238]], "relaxed_in": "r²SCAN", "starting_structure": "a calculated one from the Alexandria database"}, "values": {"electron_mass_mₑ": 5.6, "electron_masses_by_direction_mₑ": {"in the ab plane": 4.5, "along c": 11}, "electron_density_of_states_mass_mₑ": 12, "effective_density_of_conduction_states_at_300_K_per_cm3": 1e+21, "conduction_bottom_at": "L", "distance_to_the_next_conduction_band_eV": 0.0, "hole_mass_mₑ": 3.6, "hole_masses_by_direction_mₑ": {"in the ab plane": 3.1, "along c": 5.6}, "hole_density_of_states_mass_mₑ": 11, "effective_density_of_valence_states_at_300_K_per_cm3": 8.6e+20, "valence_top_at": "Γ", "distance_to_the_next_valence_band_eV": 0.01}, "ground_state": {"method": "r²SCAN", "program": "dft", "energy_above_hull_meV_per_atom": 12, "magnetic_order": "none"}, "notes_on_the_results": {"notes": ["HSE06 puts the valence top at H, so the holes' masses may differ from these.", "The remaining notes are on the crystal's structure and ground state.", "The crystal lies 12 meV per atom above another structure of this formula, one from our own calculations in space group C2/m."], "on_the_method": {"known_error": "We have no test on bands as narrow as its electrons' and holes', whose masses depend strongly on the functional, and whose real carriers often hop as small polarons."}}, "run_times": {"this_property": ["r²SCAN single point with band energies, 2 runs (12 atoms, 48 k-points): 5 s (bands at 1 k-point) and 17 s (bands at 38 k-points) on 4 vCPUs (Intel Xeon).", "r²SCAN single point with band energies, 4 runs (12 atoms, 48 k-points): from 10 s (bands at 259 k-points) to 14 s (bands at 320 k-points) on 16 vCPUs (Intel Xeon), summing to 48 s.", "BoltzTraP2, band interpolation and Boltzmann transport (12 atoms, 11 bands, 490 irreducible k-points): 8 s on 4 vCPUs (AMD EPYC).", "Together these used 15 vCPU-minutes."]}}